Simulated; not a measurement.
{"formula": "NaAc(TeO3)2", "space_group": "C2/c", "property": "Bader charges", "method": {"name": "r²SCAN, with Bader's analysis of the density", "program": "our DFT code", "known_error": "In our tests on over 100 crystals, our DFT code's and VASP's mean charges of an element differed by 0.01 e in the median, and by about 0.3 e at most, in perchlorates, where our DFT code's match a calculation with all the electrons."}, "notes": ["Sites are numbered by element in the order of the structure's list, and are given only where an element's atoms differ by 0.05 e or more.", "A Bader charge is not an oxidation state: in a salt it's usually smaller, and in an alloy it also counts how the atoms share the space.", "Our own script averages the atoms' charges, and gives any maximum of the density on a bond between two like atoms of a non-metal or metalloid to those atoms.", "The values leave out spin–orbit coupling.", "The remaining notes are on the crystal's structure and ground state.", "The gap in r²SCAN is typically 20 to 30% too narrow, by our tests."], "values": {"mean_charges_e": {"Na": 0.88, "Ac": 2.41, "Te": 2.26, "O": -1.3}, "charges_of_unlike_sites_e": {"O1": -1.34, "O2": -1.3, "O3": -1.27}, "mean_basin_volumes_Å3": {"Na": 9.0, "Ac": 22.3, "Te": 21.2, "O": 17.1}}, "structure": {"cell": {"a": 9.53, "b": 12.214, "c": 7.415, "beta": 124.74}, "sites": [["Na", "4e", 0, 0.2092, 0.25], ["Ac", "4e", 0, 0.8954, 0.25], ["Te", "8f", 0.1409, 0.3915, 0.6689], ["O", "8f", 0.1235, 0.0696, 0.1806], ["O", "8f", 0.1455, 0.2416, 0.6244], ["O", "8f", 0.1647, 0.3829, 0.9382]], "relaxed_in": "r²SCAN", "starting_structure": "a calculated one from the Alexandria database"}, "ground_state": {"method": "r²SCAN", "program": "our DFT code", "energy_above_hull_meV_per_atom": 42, "magnetic_order": "none"}, "run_times": {"this_property": ["Our DFT code, r²SCAN single point with Bader charges (20 atoms, 105 k-points): 26 s on 16 vCPUs (Intel Xeon)."]}}